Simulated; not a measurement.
{"formula": "CaScSi3O8(OH)", "space_group": "P-1", "property": "electronic permittivity and Born charges", "method": {"name": "HSE06 perturbation theory, with the ions held, on the structure from r²SCAN", "program": "dft", "known_error": "In our tests of HSE06 on 19 crystals without moments, the electronic permittivity was typically 2% from the measured one, and at worst 35% too low, but no tested crystal was molecular or hydrogen-bonded."}, "notes": ["The indices and the reflectance, at normal incidence, hold well below the gap and above the vibrations, and the polarisability is by Clausius and Mossotti's relation. A single permittivity is a mean over directions, and the single index and the reflectance follow from the mean electronic permittivity. The principal indices are listed lowest first, and the birefringence is their spread.", "Tensors have x along a and y in the plane of a and b, and a Born tensor is that of the atom at its site's listed position, with a row for each direction of the field. An element's sites are numbered in the structure's order.", "The structure's stability wasn't tested in HSE06.", "The remaining notes are on the crystal's structure and ground state.", "The gap in r²SCAN is typically 20 to 30% too narrow, by our tests."], "structure": {"cell": {"a": 6.775, "b": 7.081, "c": 7.476, "alpha": 104.43, "beta": 93.29, "gamma": 92.39}, "sites": [["Ca", "2i", 0.1598, 0.0867, 0.3315], ["Sc", "2i", 0.146, 0.5953, 0.359], ["H", "2i", 0.4707, 0.8372, 0.3057], ["Si", "2i", 0.1318, 0.2601, 0.9566], ["Si", "2i", 0.3232, 0.9119, 0.7442], ["Si", "2i", 0.358, 0.4781, 0.7227], ["O", "2i", 0.0629, 0.7604, 0.1828], ["O", "2i", 0.1008, 0.3274, 0.1742], ["O", "2i", 0.1654, 0.8745, 0.5656], ["O", "2i", 0.1712, 0.4214, 0.5641], ["O", "2i", 0.2171, 0.0391, 0.9227], ["O", "2i", 0.2969, 0.4048, 0.9023], ["O", "2i", 0.3991, 0.7138, 0.7861], ["O", "2i", 0.4461, 0.628, 0.3513], ["O", "2i", 0.4733, 0.9734, 0.2886]], "relaxed_in": "r²SCAN", "starting_structure": "a calculated one from the Materials Project"}, "values": {"electronic_permittivity": 2.77, "refractive_index": 1.66, "principal_refractive_indices": [1.644, 1.659, 1.687], "birefringence": 0.042, "reflectance_below_the_gap": 0.062, "electronic_polarisability_Å3_per_formula_unit": 15.3, "electronic_permittivity_tensor": [[2.76, -0.02, 0], [-0.02, 2.84, 0], [0, 0, 2.7]], "born_charges_e": [{"site": "Ca", "mean": 2.44, "tensor": [[2.44, -0.07, -0.04], [-0.08, 2.71, 0.02], [-0.05, -0.05, 2.17]]}, {"site": "Sc", "mean": 3.64, "tensor": [[3.75, -0.11, 0.19], [0.06, 3.63, 0.01], [0.07, 0.15, 3.55]]}, {"site": "H", "mean": 0.79, "tensor": [[0.34, 0.22, -0.07], [0.09, 1.67, -0.21], [-0.03, -0.15, 0.37]]}, {"site": "Si1", "mean": 3.29, "tensor": [[2.99, -0.02, 0.12], [-0.14, 3.14, 0.02], [-0.17, 0, 3.76]]}, {"site": "Si2", "mean": 3.24, "tensor": [[3.22, 0.01, -0.1], [-0.11, 3.43, 0.35], [0.01, 0.2, 3.08]]}, {"site": "Si3", "mean": 3.34, "tensor": [[3.66, -0.21, -0.19], [-0.1, 3.35, -0.23], [0.12, -0.22, 3.02]]}, {"site": "O1", "mean": -1.93, "tensor": [[-1.74, 0.3, -0.71], [0.23, -2.03, 0.33], [-0.57, 0.35, -2.01]]}, {"site": "O2", "mean": -1.97, "tensor": [[-1.2, 0, 0.09], [0.04, -1.99, -0.36], [0.14, -0.42, -2.72]]}, {"site": "O3", "mean": -1.91, "tensor": [[-1.76, 0.03, -0.25], [0.03, -1.79, -0.34], [-0.24, -0.31, -2.17]]}, {"site": "O4", "mean": -1.99, "tensor": [[-2.27, -0.04, -0.3], [-0.08, -1.7, 0.26], [-0.3, 0.28, -2.0]]}, {"site": "O5", "mean": -1.81, "tensor": [[-1.53, 0.44, 0.38], [0.53, -2.03, -0.53], [0.41, -0.45, -1.88]]}, {"site": "O6", "mean": -1.75, "tensor": [[-1.67, -0.52, 0.43], [-0.51, -1.75, 0.61], [0.39, 0.57, -1.82]]}, {"site": "O7", "mean": -1.75, "tensor": [[-1.29, 0.21, -0.08], [0.23, -2.8, -0.11], [-0.12, -0.08, -1.15]]}, {"site": "O8", "mean": -2.03, "tensor": [[-3.05, 0.12, 0.34], [0.15, -1.8, 0.05], [0.22, 0.02, -1.22]]}, {"site": "O9", "mean": -1.62, "tensor": [[-1.87, -0.37, 0.18], [-0.35, -2.01, 0.11], [0.11, 0.11, -0.98]]}]}, "ground_state": {"method": "r²SCAN", "program": "dft", "energy_above_hull_meV_per_atom": 0, "magnetic_order": "none"}, "run_times": {"this_property": ["HSE06 single point (30 atoms, 8 k-points): 11 s on 16 vCPUs (Intel Xeon).", "HSE06 DFPT permittivity and Born charges with their ground state (30 atoms, 8 k-points, further k-points of its own for the field's response): 52 s on 16 vCPUs (AMD EPYC).", "Together these used 17 vCPU-minutes."]}}